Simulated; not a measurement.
{"formula": "PdF2", "space_group": "Pbca", "property": "orbital make-up of the electronic states", "method": {"name": "r²SCAN, with Löwdin's projections of the states", "program": "our DFT code", "known_error": "In our tests on 61 crystals, our DFT code and VASP agreed within 0.05 eV on a centre and 1 point on a share nine times in ten, but another choice of orbitals often changes a share by 10 to 60% of itself, and typically moves a centre by 0.1 eV, or by 0.3 for an early metal's d and 0.7 for a metal's p."}, "notes": ["Our DFT code projects the states on free atoms' orbitals, made orthogonal by Löwdin's method, and our own script averages over energy, so counts and shares are approximate.", "A shell's centre is the mean energy of the middle 80% of its filled states, over all its element's atoms, and its marks are the means around their 10% and 90% points. Its count includes its share of the bonds, so a formally empty shell has one too.", "What a shell has below the lowest energy that is counted, as in the 2s bands of N, O and F, is left out, so its count can be short.", "Energies are from the valence-band top, and states are counted down to −12 eV. A shell may have gaps between its marks, so its centre is a mean and needn't be a level. Weight in a distant band can pull a mark far out, and the centre too.", "The shares of the highest filled and the lowest empty state are means over any states that are degenerate with them. Those within 0.3 eV can differ, since a flatter band nearby can outweigh that state.", "The rest of the states lies in shells that aren't named, such as most elements' outer s, or in no orbital, as between the atoms. Most metals' empty p shells aren't projected on, so their neighbours' counts and shares take in part of that weight."], "caution": "The crystal's structure or ground state is in some doubt; see the notes after the results.", "structure": {"cell": {"a": 4.445, "b": 5.364, "c": 7.014}, "sites": [["Pd", "4a", 0, 0, 0], ["F", "8c", 0.1643, 0.1917, 0.3829]], "relaxed_in": "r²SCAN", "starting_structure": "a calculated one from the Open Quantum Materials Database"}, "values": {"filled_shells": {"Pd 4d": {"electrons_per_atom": 8.4, "centre_eV": -1.51, "lower_mark_eV": -6.0, "upper_mark_eV": -0.3}, "F 2p": {"electrons_per_atom": 5.5, "centre_eV": -5.12, "lower_mark_eV": -6.8, "upper_mark_eV": -2.6}}, "shares_within_0.3_eV_of_the_valence_band_top_percent": {"Pd 4d": 79, "F 2p": 14, "the rest": 7}, "shares_within_0.3_eV_of_the_conduction_band_bottom_percent": {"Pd 4d": 68, "F 2p": 26, "the rest": 6}, "shares_of_the_highest_filled_state_percent": {"Pd 4d": 68, "F 2p": 22, "the rest": 10}, "shares_of_the_lowest_empty_state_percent": {"Pd 4d": 68, "F 2p": 26, "the rest": 6}}, "ground_state": {"method": "r²SCAN", "program": "our DFT code", "energy_above_hull_meV_per_atom": 54, "magnetic_order": "none"}, "notes_on_the_results": {"notes": ["The remaining notes are on the crystal's structure and ground state.", "The crystal's relaxation moved far from the starting structure.", "The crystal lies 54 meV per atom above another structure of this formula, a measured one (COD 1008246) in space group Pa-3.", "Another structure of this formula, a measured one (COD 2310524) in space group P4_2/mnm, lies 52 meV per atom below the crystal.", "In our tests on compounds of Rh, Ir, Pd, Pt or Au with oxygen or a halogen, so narrow a gap in r²SCAN was typically 45 to 65% narrower than HSE06's, which may itself be too wide."]}, "run_times": {"this_property": ["Our DFT code, r²SCAN single point with density of states (12 atoms, 168 k-points, 1,144-point k-mesh for the density of states): 20 s on 16 vCPUs (AMD EPYC)."]}}